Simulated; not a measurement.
{"material": "amorphous SiO₂/largely crystalline HfO₂ with an oxide layer of 75% P and 25% Ge", "family": "dipole layers between amorphous silica and largely crystalline hafnia", "design": {"dopant": "P", "codopant": "Ge", "share": 25}, "added_cations_1e14_per_cm2": {"Ge": 1.81, "P": 5.44}, "method": "Learned potentials made this structure. NEP89 quenched the two films, and PET-MAD relaxed them, and then, with every mass set to 25 u, melted the middle of the stack at 5000 K, held it at 3200 K for 4.5 ps, cooled it to 1400 K in 9 ps and then to 100 K, and relaxed it. r²SCAN at 500 eV (PAW, Γ point, dipole correction) then relaxed it for up to 12 steps, towards 0.12 eV/Å. Atoms tagged 0 stayed where the potentials put them, and those tagged 2 moved as one body. The undoped stacks' and crystalline oxides' values were calculated beforehand in the DFT code, with the same PAW files. A threshold shift is the vacuum step of a blank, which is the same stack with a layer of HfO₂, less this stack's. In trials with P alone, no chain of bonds joined the silica to the hafnia in 3 of 16 cells. The shift of such a cell is that of two separate faces with the oxide between them, and not of a bonded gate stack.", "check_against_measurements": "This method missed its check: for six elements, differences between mean shifts were 0.32 V off, where 0.25 was allowed and predicting no change gives 0.44. That supports a large change's direction, and not its size. The other quantities are unchecked. No measured shift was compared for Ge. No measured shift was compared for P.", "limits": "There is no silicon channel, gate metal or fixed charge, and the layer was put at the interface by hand. The potentials have no explicit long-range electrostatics. PET-MAD's energies favour large dipoles more than r²SCAN's do, so it probably exaggerates differences between layers. The slab's free faces can set its gap. The melt's height is fixed by an assumed volume for each oxide, which the added thickness mostly repeats.", "note": "This is one small glass. Its step scatters from glass to glass by 0.6 to 1.2 V, depending on the layer, so only the mean of many is a prediction. A state's shares are as the DFT code divides it among the atoms, and another division would give other shares.", "zero_of_the_shifts": "The blank only adds HfO₂ to HfO₂, which should shift nothing, yet its vacuum step lies 0.26 ± 0.05 V from that of the stack with no layer, for an unknown cause. So the zero of these shifts is unsure by about that much, and those from the blank were mostly more negative than the measured ones. This layer's mean shift is negative from the blank and positive from the stack with no layer, so the calculation doesn't show which way it moves a threshold.", "threshold_shift_of_all_cells_V": {"mean": -0.185, "standard_error": 0.107, "cells": 119, "mean_from_the_stack_with_no_layer": 0.08}, "r2SCAN": {"vacuum_step_hafnia_less_silica_eV": -0.332, "slab_gap_eV": 3.137, "highest_filled_state_shares": {"Si": 0.0, "O": 0.91, "Hf": 0.05, "P": 0.03, "Ge": 0.0}, "lowest_empty_state_shares": {"Si": 0.04, "O": 0.56, "Hf": 0.01, "P": 0.03, "Ge": 0.36}, "threshold_shift_V": -1.087, "largest_force_left_eV_per_angstrom": 0.104, "dopants": {"Ge": {"effective_coordination_number": 3.87, "oxygen_bond_angstrom": 1.771, "share_of_its_oxygens_on_Si": 0.29, "share_of_its_oxygens_on_Hf": 0.14}, "P": {"effective_coordination_number": 3.79, "oxygen_bond_angstrom": 1.537, "share_of_its_oxygens_on_Si": 0.19, "share_of_its_oxygens_on_Hf": 0.43}}, "Si_O_Si_bridges": 43, "oxygens_on_one_Si": 10, "O_O_bonds": 0}, "structure_from_the_learned_potentials": {"cell_angstrom": [10.5, 10.5, 30.0], "elements": "Si O O Si Si Si Si O O Si Si O Si O O O O O O Si O O Si O O O O Si O Si O Si O O O O O O Si O O O Si O Si O Si Si O Si O Si Si O O Si O O O O O O O Si O Si O O O O O O O O O Hf Hf Hf O O O Hf O Hf O Hf O Hf Hf Hf O O O Hf O O Hf Hf O O Hf Hf O O O Hf O O Hf O O Hf O O O O O Hf Hf O O Hf O O Hf O O Hf Hf O O O O O O O O O O O Hf O O O P O O O O O O P Ge O O O O O O Ge O P O P P O O O O P O", "tags": "000110000011010101110110011001011111011101001111100011011110010010101010121212222212222122112112112121211122111211212122112212222111211211211122111111111111111111111111111", "positions_angstrom": [[0.76, 0.581, 5.908], [4.452, 4.374, 8.074], [8.65, 3.185, 6.798], [4.202, 8.243, 12.019], [9.175, 4.402, 10.559], [4.683, 7.5, 6.608], [5.706, 1.906, 6.001], [0.191, 9.733, 6.615], [2.17, 0.05, 5.256], [8.631, 1.666, 6.208], [7.814, 7.273, 10.814], [4.325, 7.477, 10.59], [9.533, 9.768, 7.758], [0.244, 5.91, 16.284], [4.379, 6.017, 5.995], [10.429, 4.245, 11.588], [1.183, 1.844, 6.834], [2.626, 1.406, 11.961], [6.502, 9.056, 14.24], [8.23, 1.827, 11.892], [5.341, 3.475, 5.736], [5.712, 10.394, 9.562], [6.276, 7.545, 13.664], [3.704, 10.429, 7.511], [3.813, 7.754, 7.964], [5.108, 1.727, 11.519], [8.672, 5.897, 10.947], [9.352, 4.511, 7.401], [2.787, 3.875, 6.098], [0.573, 5.338, 12.577], [4.206, 8.718, 5.618], [1.294, 1.472, 20.134], [10.101, 10.05, 9.26], [9.548, 0.905, 11.536], [1.713, 0.086, 19.379], [8.507, 8.744, 10.801], [7.197, 1.58, 5.458], [5.062, 9.605, 11.945], [3.237, 4.31, 9.175], [6.647, 6.37, 14.757], [8.646, 0.603, 7.451], [3.584, 3.697, 10.64], [1.56, 3.396, 7.045], [2.054, 3.38, 8.59], [3.226, 7.323, 9.392], [1.047, 6.628, 11.766], [1.45, 8.156, 11.412], [3.659, 2.107, 10.909], [1.935, 8.195, 9.85], [7.62, 7.162, 7.756], [9.89, 1.242, 5.215], [4.726, 0.668, 8.541], [5.77, 0.286, 11.148], [0.317, 9.224, 11.698], [8.622, 8.436, 7.754], [9.662, 9.914, 10.817], [7.132, 7.044, 9.331], [3.609, 1.382, 9.48], [6.996, 7.298, 12.226], [9.582, 4.357, 8.997], [0.354, 4.46, 6.766], [2.682, 8.628, 12.325], [4.675, 0.869, 5.281], [4.265, 4.461, 6.45], [7.239, 0.57, 11.647], [3.661, 10.243, 5.886], [2.705, 5.804, 9.366], [8.454, 5.859, 7.172], [4.428, 5.73, 15.702], [5.608, 1.663, 7.618], [8.21, 3.124, 10.899], [6.298, 7.531, 6.87], [2.499, 5.112, 20.744], [6.632, 1.555, 24.782], [4.969, 7.017, 18.97], [5.194, 1.554, 23.257], [6.112, 1.638, 19.409], [10.45, 5.049, 23.252], [6.306, 10.303, 22.97], [9.077, 5.048, 24.721], [3.78, 6.809, 22.777], [10.444, 1.553, 23.254], [3.739, 3.062, 13.94], [5.192, 8.555, 23.262], [3.778, 10.307, 22.774], [7.78, 10.302, 24.355], [9.039, 3.294, 22.769], [3.728, 6.808, 20.628], [7.782, 6.801, 24.355], [7.783, 3.298, 24.353], [7.732, 1.583, 20.752], [2.449, 8.358, 20.293], [3.821, 8.559, 24.734], [0.922, 4.858, 19.358], [7.097, 3.443, 19.205], [9.032, 6.804, 22.77], [3.61, 10.152, 20.641], [8.749, 10.331, 20.672], [1.38, 8.554, 24.782], [10.227, 5.018, 21.19], [2.53, 6.804, 24.359], [8.697, 3.442, 20.548], [6.315, 3.302, 22.961], [10.35, 1.498, 20.923], [7.783, 2.519, 13.338], [3.545, 3.286, 20.634], [1.066, 3.301, 22.962], [6.638, 5.05, 24.782], [2.471, 6.306, 16.461], [7.608, 0.851, 17.982], [9.031, 10.102, 16.305], [2.531, 3.301, 24.356], [4.621, 2.968, 19.041], [4.804, 8.531, 21.217], [1.059, 6.803, 22.969], [6.469, 5.23, 17.064], [1.057, 10.304, 22.968], [9.084, 6.728, 20.617], [2.527, 10.305, 24.358], [9.073, 8.554, 24.725], [0.244, 6.804, 19.432], [6.142, 8.664, 18.49], [3.822, 1.554, 24.731], [3.788, 3.3, 22.773], [6.379, 5.327, 19.303], [6.307, 6.804, 22.971], [1.386, 5.051, 24.782], [10.444, 8.554, 23.254], [5.198, 5.051, 23.258], [2.205, 8.04, 17.443], [5.028, 5.082, 20.939], [7.563, 6.986, 19.255], [9.029, 10.304, 22.768], [7.705, 5.165, 20.906], [5.01, 1.536, 21.149], [6.633, 8.553, 24.785], [2.526, 1.455, 21.216], [9.891, 8.618, 21.081], [1.38, 1.557, 24.783], [7.194, 9.458, 19.976], [0.985, 8.643, 18.82], [2.381, 5.395, 18.114], [3.826, 5.052, 24.727], [9.072, 1.548, 24.728], [8.931, 8.542, 16.523], [6.159, 3.946, 14.821], [8.129, 2.716, 15.85], [5.346, 9.631, 16.738], [1.404, 7.308, 14.706], [9.736, 3.927, 18.987], [4.705, 7.381, 13.283], [5.895, 5.314, 15.682], [5.521, 10.23, 15.169], [10.084, 1.676, 17.385], [9.339, 7.8, 15.139], [9.641, 10.191, 18.804], [1.619, 2.142, 14.376], [1.817, 4.496, 13.226], [10.001, 8.132, 17.457], [3.113, 1.369, 13.649], [1.72, 2.902, 19.487], [9.093, 0.638, 17.625], [4.898, 10.323, 19.138], [0.048, 6.714, 15.032], [2.306, 3.571, 14.387], [6.133, 1.404, 14.831], [7.525, 8.211, 16.91], [3.892, 0.043, 14.408], [10.063, 5.85, 13.793], [7.138, 2.617, 14.801], [2.212, 4.286, 15.667]]}, "structure_after_r2SCAN": {"cell_angstrom": [10.5, 10.5, 30.0], "elements": "Si O O Si Si Si Si O O Si Si O Si O O O O O O Si O O Si O O O O Si O Si O Si O O O O O O Si O O O Si O Si O Si Si O Si O Si Si O O Si O O O O O O O Si O Si O O O O O O O O O Hf Hf Hf O O O Hf O Hf O Hf O Hf Hf Hf O O O Hf O O Hf Hf O O Hf Hf O O O Hf O O Hf O O Hf O O O O O Hf Hf O O Hf O O Hf O O Hf Hf O O O O O O O O O O O Hf O O O P O O O O O O P Ge O O O O O O Ge O P O P P O O O O P O", "tags": "000110000011010101110110011001011111011101001111100011011110010010101010121212222212222122112112112121211122111211212122112212222111211211211122111111111111111111111111111", "positions_angstrom": [[0.76, 0.581, 5.908], [4.452, 4.374, 8.074], [8.65, 3.185, 6.798], [4.415, 8.251, 12.036], [9.385, 4.39, 10.59], [4.683, 7.5, 6.608], [5.706, 1.906, 6.001], [0.191, 9.733, 6.615], [2.17, 0.05, 5.256], [8.631, 1.666, 6.208], [7.98, 7.209, 10.748], [4.451, 7.45, 10.608], [9.533, 9.768, 7.758], [0.967, 5.851, 16.354], [4.379, 6.017, 5.995], [10.715, 4.235, 11.515], [1.183, 1.844, 6.834], [2.898, 1.264, 12.035], [6.906, 9.034, 14.084], [8.477, 1.714, 11.808], [5.341, 3.475, 5.736], [5.736, 10.317, 9.459], [6.575, 7.528, 13.567], [3.704, 10.429, 7.511], [3.813, 7.754, 7.964], [5.323, 1.705, 11.388], [8.883, 5.881, 10.97], [9.352, 4.511, 7.401], [2.787, 3.875, 6.098], [0.966, 5.193, 12.573], [4.206, 8.718, 5.618], [2.41, 1.486, 19.825], [10.193, 10.02, 9.226], [9.792, 0.787, 11.551], [2.802, 0.083, 19.09], [8.677, 8.663, 10.724], [7.197, 1.58, 5.458], [5.306, 9.594, 11.894], [3.26, 4.274, 9.196], [7.194, 6.309, 14.481], [8.646, 0.603, 7.451], [3.652, 3.636, 10.638], [1.56, 3.396, 7.045], [2.054, 3.38, 8.59], [3.328, 7.297, 9.428], [1.382, 6.55, 11.836], [1.658, 8.104, 11.479], [3.806, 2.055, 10.941], [2.059, 8.182, 9.898], [7.62, 7.162, 7.756], [9.89, 1.242, 5.215], [4.726, 0.668, 8.541], [5.953, 0.251, 11.015], [0.436, 9.078, 11.719], [8.622, 8.436, 7.754], [9.839, 9.812, 10.799], [7.216, 6.954, 9.322], [3.634, 1.352, 9.506], [7.072, 7.261, 12.06], [9.582, 4.357, 8.997], [0.354, 4.46, 6.766], [2.897, 8.674, 12.335], [4.675, 0.869, 5.281], [4.265, 4.461, 6.45], [7.474, 0.553, 11.298], [3.661, 10.243, 5.886], [2.783, 5.783, 9.415], [8.454, 5.859, 7.172], [5.118, 5.701, 15.574], [5.608, 1.663, 7.618], [8.474, 3.091, 10.952], [6.298, 7.531, 6.87], [3.527, 5.056, 20.5], [7.747, 1.552, 24.421], [5.892, 6.864, 18.663], [6.309, 1.551, 22.895], [7.209, 1.7, 19.068], [11.565, 5.046, 22.891], [7.422, 10.3, 22.608], [10.192, 5.045, 24.359], [4.896, 6.806, 22.416], [11.559, 1.55, 22.892], [4.204, 2.929, 13.769], [6.307, 8.552, 22.901], [4.894, 10.304, 22.413], [8.895, 10.299, 23.993], [10.154, 3.291, 22.408], [4.693, 6.757, 20.296], [8.897, 6.798, 23.993], [8.898, 3.296, 23.991], [8.799, 1.562, 20.418], [3.484, 8.353, 19.955], [4.936, 8.556, 24.373], [1.975, 4.819, 19.097], [8.282, 3.417, 18.821], [10.148, 6.801, 22.408], [4.649, 10.137, 20.308], [9.838, 10.344, 20.32], [2.495, 8.551, 24.42], [11.255, 5.007, 20.841], [3.645, 6.801, 23.998], [9.8, 3.409, 20.226], [7.43, 3.299, 22.6], [11.468, 1.527, 20.612], [8.044, 2.207, 13.298], [4.658, 3.288, 20.321], [2.181, 3.298, 22.6], [7.753, 5.047, 24.421], [3.256, 6.368, 16.244], [8.607, 0.766, 17.7], [9.987, 9.972, 16.052], [3.646, 3.298, 23.994], [5.805, 3.166, 18.716], [5.905, 8.504, 20.769], [2.174, 6.8, 22.607], [7.292, 5.182, 16.773], [2.172, 10.302, 22.607], [10.066, 6.73, 20.258], [3.642, 10.302, 23.997], [10.188, 8.551, 24.363], [1.281, 6.743, 19.169], [7.028, 8.552, 18.41], [4.938, 1.551, 24.369], [4.903, 3.297, 22.412], [7.347, 5.187, 19.007], [7.422, 6.802, 22.609], [2.501, 5.048, 24.42], [11.559, 8.551, 22.893], [6.314, 5.048, 22.896], [2.891, 8.131, 17.084], [6.069, 5.052, 20.67], [8.456, 6.906, 18.957], [10.144, 10.301, 22.406], [8.764, 5.117, 20.559], [6.102, 1.636, 20.789], [7.748, 8.55, 24.423], [3.625, 1.453, 20.92], [11.038, 8.642, 20.657], [2.495, 1.554, 24.422], [8.362, 9.322, 19.72], [1.861, 8.671, 18.627], [3.424, 5.522, 17.917], [4.941, 5.05, 24.365], [10.188, 1.545, 24.366], [9.69, 8.481, 16.445], [6.643, 3.857, 14.661], [8.602, 2.659, 15.728], [5.84, 9.279, 16.639], [2.009, 7.05, 14.518], [10.911, 3.726, 18.685], [4.957, 7.432, 13.33], [6.558, 5.254, 15.481], [5.951, 10.092, 15.173], [10.912, 1.714, 16.72], [10.066, 7.642, 15.133], [10.791, 10.396, 18.453], [2.122, 2.093, 14.492], [2.215, 4.272, 13.083], [10.589, 8.078, 17.554], [3.503, 1.234, 13.691], [2.892, 2.876, 19.131], [10.071, 0.652, 17.227], [6.01, 10.393, 18.887], [0.696, 6.504, 15.041], [2.824, 3.494, 14.298], [6.5, 1.327, 15.018], [8.225, 8.305, 16.695], [4.313, -0.081, 14.427], [10.574, 5.58, 13.91], [7.534, 2.484, 14.771], [2.876, 4.339, 15.492]]}, "run_times": ["melt and quench of 2 cells with the learned potential PET-MAD, 64 runs (171 atoms): 2,592 to 8,457 s each on 4 vCPUs (AMD EPYC, Intel Xeon).", "r²SCAN relaxation, 127 runs (171 atoms): 116 to 1,870 s each on 16 vCPUs (AMD EPYC, Intel Xeon).", "HSE06 single point, 4 runs (171 atoms): 499 to 594 s each on 16 vCPUs (AMD EPYC)."]}